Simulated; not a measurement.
{"formula": "In2TaBr8", "space_group": "P-1", "property": "refractive index and optical absorption", "method": {"name": "r²SCAN+rVV10 by independent particles, moved to HSE06's gap, without excitons, local fields, phonons or spin–orbit coupling", "program": "dft", "known_error": "We have no test on magnets, and in our tests on 54 other crystals with direct gaps over 1.2 eV, it missed the refractive index measured below the gap by 3% on average."}, "notes": ["In a magnet one shift for all transitions is crude, and those within an ion's own shell, which colour many such crystals, are missing. Local fields would lower the index and the absorption most for light polarised perpendicular to its layers. In our tests on four layered semiconductors, that index less the one within the layers was 0.2 to 0.6 too high, so a large birefringence may be half the real one, and a small one many times too small or of the wrong sign.", "Spin–orbit coupling, which is left out, may change the gap and this spectrum.", "The onsets share the error of HSE06's gap. In our one test on a magnet of a 4d or 5d metal HSE06's gap was about 2 eV wider than the measured one, and in 44 magnetic insulators of 3d metals it missed by 0.7 eV on average.", "The remaining notes are on the crystal's structure and ground state.", "Without a U, the gap in r²SCAN+rVV10 of a compound with moments on an open d shell can be several times too narrow.", "The magnetic orders were compared without spin–orbit coupling, which is strong on Ta, and can change which is lowest.", "r²SCAN+rVV10 can choose the wrong magnetic order, or give one to a crystal that really has none."], "caution": "Some of these results are doubtful; see the notes after them.", "structure": {"cell": {"a": 5.946, "b": 7.684, "c": 8.353, "alpha": 102.84, "beta": 106.97, "gamma": 86.89}, "sites": [["In", "2i", 0.1661, 0.4102, 0.416], ["Ta", "1a", 0, 0, 0], ["Br", "2i", 0.2043, 0.7164, 0.8897], ["Br", "2i", 0.3321, 0.0885, 0.2862], ["Br", "2i", 0.1898, 0.1763, 0.8577], ["Br", "2i", 0.4218, 0.5985, 0.306]], "relaxed_in": "r²SCAN+rVV10", "starting_structure": "a calculated one from the Alexandria database"}, "values": {"refractive_index_at_long_wavelengths": 2.6, "electronic_permittivity": 7.11, "refractive_index_at_589_nm": 1.7, "refractive_index_at_589_nm_by_polarisation": {"at 51° from c": 0.45, "at 47° from b": 2.23, "at 20° from a": 2.4}, "birefringence_at_long_wavelengths": 1.328, "birefringence_at_589_nm": 1.95, "abbe_number": null, "onset_of_direct_absorption_at_1_per_μm_eV": 1.2, "onset_above_band_gap_eV": 0.04, "onset_of_direct_absorption_at_10_per_μm_eV": 1.27, "direct_absorption_at_589_nm_per_μm": 12, "efficiency_of_an_ideal_solar_cell_0.5_μm_thick_by_direct_absorption_percent": 28.4}, "ground_state": {"method": "r²SCAN+rVV10", "program": "dft", "energy_above_hull_meV_per_atom": 80, "magnetic_order": "antiferromagnetic"}, "notes_on_the_results": {"notes": ["Every transition is moved up by 0.50 eV, which makes the least direct gap 1.20 eV, as in HSE06. The band gap in HSE06 is 1.16 eV, and without phonons nothing is absorbed between the two.", "The transition across r²SCAN+rVV10's least direct gap is allowed: its Kane energy 2|p|²/m is 1.93 eV, as a mean over polarisations.", "Some polarisation reaches 1 per μm at 1.20 eV, but from 2.27 to 2.63 eV none does, and only at 3.00 eV do they all. The first polarisation lies at 48° from c and the last at 38° from c, 80° apart. In between, the strongest absorption falls back to 0.00 per μm, at 2.43 eV.", "Up to 8 eV, the mean ε₂, smoothed by 0.1 eV, has peaks of 15 at 1.4 eV, 4.5 at 4.1 eV and 4.6 at 6.2 eV.", "Light of 589 nm lies above the direct gap, so the index there is the real part of a complex one, which we haven't tested and which can change fast with the wavelength. The mean index rises by 0.3472 from 656 to 486 nm, for an Abbe number of 2.0, which doesn't count, since the crystal absorbs at or near those wavelengths.", "The mean indices, the absorption, its onsets and the efficiency are from n and k averaged over the three principal polarisations, whose permittivities are the eigenvalues of the complex tensor. The electronic permittivity is the mean of those eigenvalues in the static limit, and so needn't be the mean index squared. At 589 nm the three polarisations have indices of 0.45, 2.23 and 2.40, and coefficients 4πk/λ of 35, 0.56 and 1.2 per μm. The onsets that are given for single polarisations are for linear ones, which needn't be these. Where the polarisations differ much, a real film or powder can be far from their mean, depending on its grains' size and orientation. For the first polarisation, ε₁ is negative, and a flat face would reflect 62% of the light, so the coefficient says how fast light dies away inside the crystal, and not how much of a beam is absorbed. Strong transitions at lower photon energies push at least one polarisation's ε₁ near or below zero there. Local fields and those transitions' lifetimes would move and weaken that resonance, so the values at this wavelength are only rough.", "Sunlight (AM1.5G) offers 41.8 mA/cm² above the band gap of 1.16 eV, of which a film 500 nm thick on a mirror, with no reflection at its front, absorbs 35.6. With only the radiative loss of a perfect absorber with that gap, a film's efficiency would be 28.4%.", "At photon energies where a polarisation has a negative ε₁ and an ε₂ under 0.05, it reflects light and hardly absorbs it, so its k counts as zero in the absorption, the onsets and the efficiency.", "The remaining notes are on the crystal's structure and ground state.", "The crystal's relaxation moved far from the starting structure."]}, "run_times": {"this_property": ["HSE06 single point with band energies (22 atoms, 12 k-points, bands at 7 k-points, spin-polarised): 60 s on 32 vCPUs (Intel Xeon).", "r²SCAN+rVV10 single point with independent-particle optics (22 atoms, 72 k-points, 228 bands, k·p interpolation between the k-points, spin-polarised): 98 s on 16 vCPUs (AMD EPYC).", "r²SCAN+rVV10 single point with independent-particle optics (22 atoms, 72 k-points, 1 k-point for the optics, 46 empty bands, spin-polarised): 1.9 min on 16 vCPUs (Intel Xeon).", "Together these used 88 vCPU-minutes."]}}